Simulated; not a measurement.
{"fragment": "CHOH", "formula": "CH2O", "covered_by": "N(CH3)2*, 5 in the cell, or 4.5 a nm²", "face": "Mo(110)", "about": "Part of a network of reactions for the thermal atomic layer deposition of Mo on itself. The slab was cut from the crystal at rev-vdW-DF2's lattice (a = 3.149 Å), and is 6.7 Å thick, with its lowest 50% of atoms held. In rev-vdW-DF2's tests of this slab with Cl, CO and an adatom, a finer k-mesh than the energies' moved an energy of adsorption by up to 0.03 eV (1.5%), a wider cell (where the site was the same) by 0.02 eV (0.8%), and more held layers by 0.02 eV (0.9%), where the percentages are of those energies' mean size. ", "method": "Plane-wave PAW DFT in our DFT code. rev-vdW-DF2 made the structures and vibrations, from starts that learned potentials proposed, and r²SCAN+rVV10, optB88-vdW and RPBE are single points on those structures. optB88-vdW is close kin to rev-vdW-DF2, so their agreement shows little. RPBE has no dispersion, so it binds large fragments too weakly, to the slab and to each other. A star marks what is adsorbed. Energies are electronic, with no zero-point energy unless they say so. PET-MAD ran with D3 dispersion. The slab is Mo64, with its lowest 32 atoms held, in a cell of 1.12 nm² by 25 Å, with a dipole correction. Its k-mesh is 2×2 shifted for structures and 3×3 for energies, which are extrapolated from a Gaussian smearing of 0.2 eV. Each energy had a search for lower electronic states. rev-vdW-DF2's also tested for a magnet, and the other methods have spin only where it found one. In a bond or a structure the slab's atoms are marked (s) and the layer's (l), and z is from the slab's highest atom under the layer alone. Atoms count as bonded within 1.22 times the sum of their covalent radii plus 0.1 Å, and hollows of different stacking aren't told apart. Wavenumbers are with the slab held still, so by the reduced mass the stretch of a bond to one of its atoms is too low, by up to about half where that atom is much the lighter. The layer is held still too, so the stretch of a heavy atom's bond to one of its light atoms can be several times too low. The layer's copies are spectators, and whatever the equation names is added to them. Every structure has that same count, which stay whole on the slab but are arranged anew, and its energy is taken against the layer alone, as its own search arranged it, which needn't be the lowest way. What is added can squeeze the spectators into the rest of a small cell, which can cost more than on a wide face at this coverage. Only a metal atom that is added, bare or in a complex, may bond to spectators, and not if one of its ligands is their like. Any other bond to one counts as another species, and so as another step. Whether such a layer would form, or last at a process's temperature, isn't tested here.", "the_layer_alone_in_rev-vdW-DF2": {"copies_by_their_bonds": {"N to 2 Mo": 3, "H to 1 Mo; N to 2 Mo": 2}}, "known_errors": ["Against 9 binding energies of H, O and small molecules on Ru, Rh and Ir, derived from measurements, the mean absolute error was 0.33 eV (29% of the mean size) in rev-vdW-DF2, 0.49 (43%) in r²SCAN+rVV10, 0.33 (29%) in optB88-vdW and 0.29 (25%) in RPBE. In rev-vdW-DF2, all of them were too strong. RPBE's error is mostly that of NH₃ and two alkanes, which it binds too weakly or not at all. In rev-vdW-DF2, 7 differences between them of over 0.2 eV (0.61 on average) were 25% off, and 100% had the right sign. So rev-vdW-DF2 missed our pass mark (0.2 eV and 25%, with differences under 50% off and 85% right in sign). Trends between faces are barely tested. No measured case had a halogen, a precursor or a large ligand, or was on Mo or a compound.", "That check is of clean faces. Among spectators only two values were checked, water's binding among O on Ru and CO's barrier to burning among O on Rh (with 0.44 of a layer, against the measured 0.5), and the mean absolute error was 0.18 eV (20% of the mean size) in rev-vdW-DF2, 0.33 (37%) in r²SCAN+rVV10, 0.18 (21%) in optB88-vdW and 0.27 (30%) in RPBE. These are too few for a pass.", "A lower arrangement may exist. A fragment that is no step's reactant has seldom had such a start.", "Of 161 random states and tops on covered faces, a search twice as long from another seed found one lower by over 0.1 eV for 29 (18%), by 1.12 eV at most, and only a higher one for 25. It found one for 1 of the 2 that had none.", "In 14 random cases with no spin in the narrower cells, VASP's r²SCAN+rVV10 gave the saddles' heights over their two ends within 0.008 eV of this program's on average (1.0% of their mean size), and 0.04 eV at worst."], "search": "The learned potential PET-MAD relaxed 72 starts, and then 32 changes to the lowest. Some were set aside, as it bonded to a spectator (8 starts); it broke up (4 starts); a spectator rose out of contact with the slab (1 start). Another learned potential relaxed the lowest again. DFT relaxed 4 of the proposed structures.", "reaction": "CH4(g) + H2O(g) → CHOH* + 2 H2(g)", "its_energy_eV": {"covered": {"rev-vdW-DF2": 1.24, "r²SCAN+rVV10": 1.3, "optB88-vdW": 1.22, "RPBE": 2.29, "range": "1.07 eV, 71% of their mean size (0.08 eV without RPBE)", "signs": "agree"}, "clean": {"rev-vdW-DF2": 0.97, "r²SCAN+rVV10": 1.02, "optB88-vdW": 0.99, "RPBE": 1.75}}, "rise_from_the_clean_face_eV": {"rev-vdW-DF2": 0.28, "r²SCAN+rVV10": 0.28, "optB88-vdW": 0.23, "RPBE": 0.54, "range": "0.31 eV, 93% of their mean size (0.05 eV without RPBE)", "signs": "agree"}, "in_rev-vdW-DF2": {"bonded": "C to 3 Mo; H to 1 Mo", "bonded_on_the_clean_face": "C to 3 Mo; H to 1 Mo; O to 1 Mo", "bonds_to_the_slab_Å": {"C1–Mo(s)": [2.18, 2.19, 2.3], "H2–Mo(s)": [1.93]}, "own_bonds_Å": {"C1–H2": 1.17, "C1–O3": 1.42, "O3–H4": 0.98}, "bader_charge_e": -0.77, "bader_charges_e": {"C1": -0.18, "H2": -0.08, "O3": -1.03, "H4": 0.53}, "work_function_eV": {"the_layer_alone": 3.07, "with_it": 3.26}, "wavenumbers_cm-1": "127 204 274 371 405 439 589 925 1177 1576 2193 3526", "to_the_nearest_spectators_Å": ["H2–H(l) 1.95", "H2–H(l) 2.00", "O3–H(l) 2.41"], "structure_Å": "C1 0.00 0.00 1.28; H2 0.08 -1.15 1.50; O3 -0.04 0.46 2.62; H4 -0.08 1.44 2.53; Mo(s) -0.38 -1.62 -0.31; Mo(s) -1.41 0.89 -0.13; Mo(s) 1.39 0.95 -0.13; H(l) 1.56 -2.24 2.15; H(l) -1.15 -2.49 2.34; H(l) 2.23 -0.07 3.23"}, "doubts": ["Some of these results are doubtful; see the notes after them."], "notes_on_the_results": {"doubts": ["In rev-vdW-DF2 1 of 5 starts of CHOH* on the clean face didn't stay as they were. The lowest of those became COH* + H*, 0.67 eV below the given state, which may be short-lived."]}, "run_times": ["a search for a fragment's layers with the learned potential PET-MAD (136 atoms): 2,316 s on 16 vCPUs (AMD EPYC).", "anneals by molecular dynamics, and relaxations with a learned potential, and not DFT (109 atoms): 113 s on one shared H100.", "relaxations with a learned potential, and not DFT, 2 runs (109 to 113 atoms): 2 s each on one shared H100.", "rev-vdW-DF2 relaxation of a slab in our DFT code, 9 runs (109 to 113 atoms): 74 to 472 s each on 16 vCPUs (AMD EPYC, Intel Xeon).", "rev-vdW-DF2 single point on a slab in our DFT code, with a search for lower electronic states, 3 runs (109 to 113 atoms): 50 to 301 s each on 16 vCPUs (AMD EPYC).", "a search for a fragment's poses with the learned potential PET-MAD (68 atoms): 107 s on 16 vCPUs (AMD EPYC).", "a search for a fragment's poses among spectators with the learned potential PET-MAD (113 atoms): 910 s on 16 vCPUs (Intel Xeon).", "r²SCAN+rVV10 single point on a slab in our DFT code, with a search for lower electronic states, 2 runs (109 to 113 atoms): 133 to 349 s each on 16 vCPUs (AMD EPYC).", "optB88-vdW single point on a slab in our DFT code, with a search for lower electronic states, 2 runs (109 to 113 atoms): 53 to 76 s each on 16 vCPUs (AMD EPYC).", "RPBE single point on a slab in our DFT code, with a search for lower electronic states, 2 runs (109 to 113 atoms): 45 to 62 s each on 16 vCPUs (AMD EPYC, Intel Xeon).", "rev-vdW-DF2 force constants of an adsorbate by finite differences in our DFT code (113 atoms): 359 s on 16 vCPUs (AMD EPYC)."]}